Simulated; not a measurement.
{"material": "amorphous Zr₈₁Y₁₉ oxide", "nominal_atomic_percent": {"O": 65.58, "Y": 6.54, "Zr": 27.88}, "how_its_cells_were_made": "The learned potential PET-MAD-S 1.6 cooled 6 melts of about 99 atoms (starting temperature 3500 to 4100 K) at 78 to 250 K/ps, with its pressure corrected to DFT's, to 45% of their starting temperature, and then to 300 K in a few ps. VASP, in r²SCAN+rVV10 without spin, then relaxed each glass's atoms and volume at 0 K. Springs kept the hot anions from pairing. So fast a quench leaves more disorder than a real glass has, and the composition may really crystallise or unmix.", "cell": "Number 2 of 6. One cell's values scatter about the glass's.", "atoms_in_the_cell": {"O": 63, "Y": 6, "Zr": 27}, "structure": {"method": "A learned potential's quench, last relaxed in r²SCAN+rVV10 by our DFT code.", "cubic_cell_side_angstrom": 10.568, "positions_angstrom": {"O": [[10.28, 5.33, 2.5], [2.43, 2.66, 6.48], [1.31, 9.01, 0.19], [2.96, 1.91, 9.11], [9.25, 5.84, 7.51], [1.99, 3.84, 1.78], [4.68, 8.38, 2.6], [2.25, 5.05, 9.86], [2.05, 10.17, 8.62], [4.75, 7.63, 7.87], [2.19, 9.1, 2.94], [4.63, 0.5, 3.16], [8.12, 2.99, 1.13], [7.49, 4.02, 6.22], [7.42, 0.3, 6.03], [5.43, 5.49, 5.38], [6.8, 8.24, 5.85], [4.37, 3.04, 1.11], [7.17, 7.81, 8.5], [0.73, 4.46, 7.48], [5.97, 2.35, 9.44], [6.17, 1.12, 1.08], [9.6, 0.25, 4.19], [6.6, 8.06, 0.37], [4.87, 10.36, 5.72], [2.62, 5.51, 5.77], [2.13, 0.88, 4.15], [5.64, 5.2, 0.69], [0.26, 4.43, 4.92], [4.47, 9.8, 0.46], [1.03, 7.06, 4.57], [7.47, 2.45, 3.65], [7.59, 10.3, 8.63], [3.91, 7.02, 10.55], [10.19, 1.23, 0.98], [4.85, 0.07, 8.45], [9.66, 9.05, 6.25], [8.83, 6.06, 4.91], [9.56, 2.53, 5.97], [2.42, 9.17, 6.01], [7.07, 7.85, 3.18], [8.16, 10.11, 0.95], [9.55, 8.34, 3.48], [0.5, 2.7, 9.45], [1.4, 7.24, 7.52], [6.62, 5.19, 8.58], [4.94, 2.97, 3.68], [7.18, 5.11, 3.01], [4.25, 7.71, 4.91], [9.2, 7.38, 0.81], [2.6, 1.04, 1.0], [3.87, 5.51, 3.0], [0.6, 0.59, 6.47], [4.21, 4.25, 7.67], [5.19, 2.37, 6.23], [10.02, 0.11, 8.88], [2.42, 3.47, 4.12], [1.99, 6.59, 1.63], [10.01, 8.04, 8.98], [9.79, 4.96, 10.17], [8.33, 2.44, 8.26], [7.13, 10.48, 3.41], [10.08, 2.66, 3.29]], "Y": [[7.28, 6.28, 6.7], [3.2, 0.64, 7.08], [0.54, 6.76, 10.38], [10.46, 3.51, 1.13], [7.91, 1.36, 10.16], [0.67, 9.38, 4.45]], "Zr": [[6.15, 9.63, 1.7], [8.12, 9.15, 4.66], [5.46, 6.6, 3.67], [0.87, 2.27, 5.1], [3.5, 5.13, 0.91], [9.59, 4.09, 8.45], [3.73, 9.52, 4.15], [9.13, 0.84, 7.05], [0.21, 6.04, 6.18], [8.77, 6.71, 2.65], [5.95, 1.31, 4.6], [8.7, 3.97, 4.6], [8.84, 1.13, 2.61], [1.62, 5.43, 3.45], [1.12, 0.76, 10.1], [2.35, 3.69, 8.39], [4.49, 1.15, 10.31], [6.32, 3.54, 1.87], [3.26, 7.27, 6.59], [6.16, 9.48, 7.45], [8.4, 8.7, 9.96], [6.18, 3.4, 7.78], [3.99, 3.99, 5.46], [5.72, 6.74, 9.69], [3.16, 2.17, 2.65], [0.58, 9.16, 7.74], [2.94, 8.52, 1.14]]}}, "density": {"method": "The volume that VASP's r²SCAN+rVV10 gave after the learned potential's quench.", "known_error": "It was 4% from the measured density (root mean square) in 45 oxide glasses and dense films.", "g_per_cm3": 5.63}, "thermal_conductivity": {"method": "Calculated by the harmonic theory of Allen and Feldman, in r²SCAN+rVV10 without spin, by our plane-wave PAW DFT code. That relaxed the cell's atoms again at its volume, to 0.003 eV/Å, and found its force constants by perturbation theory, at 500 eV and Γ. They were interpolated to 4×4×4 wavevectors, with the long-ranged forces of the Born charges. A mode's diffusivity sums its couplings to the others by the heat flux, and we gave that sum's delta function a Gaussian's standard deviation of 1.2 meV, which is four spacings of the lower half of the modes. The modes have Bose–Einstein statistics, and the structure is frozen at every temperature. Anharmonicity, the long free paths of sound waves, any electrons' heat and a film's interfaces are left out.", "known_error": "It usually reads low, and it failed its check on films. For about 55 bulk oxide glasses at room temperature, it gave a median 0.8 of the measured value, and 0.65 to 1.1 for eight in ten. About a quarter of those were measured as diffusivities, which we multiplied by our own heat capacities. For 19 oxide and nitride films the median was 0.8 too, but that range was 0.5 to 1.6, and it predicted the changes between one laboratory's films no better than assuming none. In–Zn and In–Ga–Zn oxides read 0.45 to 0.75, and no oxide of Hf or Zr could be checked. Other temperatures are nearly unchecked, and the cold values can be much lower still, as Si₃N₄'s was at 100 K.", "at_300_k_w_per_m_k": 1.06, "along_x_y_and_z_at_300_k_w_per_m_k": [1.08, 1.04, 1.07], "by_temperature_w_per_m_k": {"100 K": 0.504, "150 K": 0.726, "200 K": 0.882, "250 K": 0.989, "300 K": 1.06, "400 K": 1.15, "500 K": 1.2, "600 K": 1.23}}, "dielectric_response": {"method": "Perturbation theory in r²SCAN+rVV10 by our DFT code, on a shifted 2×2×2 mesh, with the ions' part from the harmonic modes at Γ. One soft mode can dominate that part in a cell.", "known_error": "These weren't themselves checked against measurements. In 356 oxide cells both constants were a median 2% above those of a method in VASP, whose static constant erred by about 25% against measured oxides. That one was 1.6 to 1.8 times too high for five of nine films with much La or Zr, and only 0.4 to 0.6 of the four highest measured constants, those of Nb₂O₅, SrTa₂O₆, LaLuO₃ and a bismuth borate.", "electronic_dielectric_constant": 4.72, "static_dielectric_constant": 25.9, "mean_born_charges_e": {"O": -2.58, "Y": 3.96, "Zr": 5.13}}, "notes_on_the_results": {"remarks": ["2 of the 6 melts showed Bragg peaks at first, and ended amorphous only when cooled again, faster."]}, "run_times": ["r²SCAN+rVV10 relaxation, perturbation theory with a field and Allen–Feldman sums in our DFT code (96 atoms): 497 s on 16 vCPUs (AMD EPYC)."]}